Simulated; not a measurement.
{"formula": "KAlP2S7", "space_group": "C2", "property": "orbital make-up of the electronic states", "method": {"name": "r²SCAN, with Löwdin's projections of the states", "program": "our DFT code", "known_error": "In our tests on 61 crystals, our DFT code and VASP agreed within 0.05 eV on a centre and 1 point on a share nine times in ten, but another choice of orbitals often changes a share by 10 to 60% of itself, and typically moves a centre by 0.1 eV, or by 0.3 for an early metal's d and 0.7 for a metal's p."}, "notes": ["Our DFT code projects the states on free atoms' orbitals, made orthogonal by Löwdin's method, and our own script averages over energy, so counts and shares are approximate.", "A shell's centre is the mean energy of the middle 80% of its filled states, over all its element's atoms, and its marks are the means around their 10% and 90% points. Its count includes its share of the bonds, so a formally empty shell has one too.", "Energies are from the valence-band top, and states are counted down to −17 eV. A shell may have gaps between its marks, so its centre is a mean and needn't be a level. Weight in a distant band can pull a mark far out, and the centre too.", "The shares of the highest filled and the lowest empty state are means over any states that are degenerate with them. Those within 0.3 eV can differ, since a flatter band nearby can outweigh that state.", "The rest of the states lies in shells that aren't named, such as most elements' outer s, or in no orbital, as between the atoms. At the lowest empty state it is so large that the named shells are a poor description. Most metals' empty p shells aren't projected on, so their neighbours' counts and shares take in part of that weight.", "The remaining notes are on the crystal's structure and ground state.", "The gap in r²SCAN is typically 20 to 30% too narrow, by our tests."], "structure": {"cell": {"a": 8.559, "b": 9.685, "c": 6.43, "beta": 97.01}, "sites": [["K", "2a", 0, 0, 0], ["Al", "2b", 0, 0.602, 0.5], ["P", "4c", 0.2029, 0.2561, 0.5758], ["S", "2b", 0, 0.1276, 0.5], ["S", "4c", 0.147, 0.4299, 0.7236], ["S", "4c", 0.1631, 0.6298, 0.2235], ["S", "4c", 0.1805, 0.7733, 0.6773]], "relaxed_in": "r²SCAN", "starting_structure": "a calculated one from the Open Quantum Materials Database"}, "values": {"filled_shells": {"K 3p": {"electrons_per_atom": 6.0, "centre_eV": -13.03, "lower_mark_eV": -13.2, "upper_mark_eV": -12.8}, "Al 3p": {"electrons_per_atom": 1.7, "centre_eV": null, "lower_mark_eV": null, "upper_mark_eV": -1.9}, "P 3p": {"electrons_per_atom": 2.8, "centre_eV": null, "lower_mark_eV": null, "upper_mark_eV": -3.5}, "S 3p": {"electrons_per_atom": 4.6, "centre_eV": -2.27, "lower_mark_eV": -6.0, "upper_mark_eV": -0.4}}, "shares_within_0.3_eV_of_the_valence_band_top_percent": {"S 3p": 97, "P 3p": 1, "the rest": 2}, "shares_within_0.3_eV_of_the_conduction_band_bottom_percent": {"S 3p": 45, "P 3p": 15, "Al 3p": 1, "the rest": 39}, "shares_of_the_highest_filled_state_percent": {"S 3p": 98, "the rest": 2}, "shares_of_the_lowest_empty_state_percent": {"S 3p": 48, "P 3p": 5, "the rest": 47}}, "ground_state": {"method": "r²SCAN", "program": "our DFT code", "energy_above_hull_meV_per_atom": 0, "magnetic_order": "none"}, "notes_on_the_results": {"notes": ["Part of Al 3p lies far down, among the s bands, which pull its lower mark down to −14.3 eV, and can pull its centre too, which comes out at −6.63 eV, so neither is given as a value.", "Part of P 3p lies far down, among the s bands, which pull its lower mark down to −13.1 eV, and can pull its centre too, which comes out at −7.44 eV, so neither is given as a value.", "The highest energy at which K 3p holds most of the states is −12.90 eV, with no empty range between that and the next filled states."]}, "run_times": {"this_property": ["Our DFT code, r²SCAN single point with density of states (11 atoms, 4×4×4 k-mesh, 9×9×9 k-mesh for the density of states): 42 s on 16 vCPUs (Intel Xeon)."]}}